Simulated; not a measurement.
{"formula": "CuO", "space_group": "Cccm", "property": "the optical frequencies, with the atoms that move in each", "method": {"name": "lattice dynamics at Γ, starting from the crystal as relaxed in MS2", "program": "VASP 6.6.1", "run_in": "MS2", "as_run": ["VASP calculated the vibrations at Γ from displacements in MS2, for the relaxed crystal, in its magnetic order and averaged over that order's domains."], "in_general": "The harmonic frequencies at the zone centre of the primitive cell are calculated in the ground state's own method and magnetic order, for a metal or an insulator. They leave out the longitudinal shift, anharmonicity and the rest of the zone, so they can't show that a crystal is stable. Against 15 or more crystals' measurements, r²SCAN's and HSE06's highest frequency was typically 2 or 3% off, more if soft. Our DFT code gives the force constants, or VASP the forces on displaced atoms, from which our own scripts take them. The scripts impose the crystal's symmetry and the acoustic sum rule, and find the modes."}, "notes": ["VASP calculated the vibrations at Γ from displacements in MS2, for the relaxed crystal, in its magnetic order and averaged over that order's domains."], "structure": {"cell": {"a": 4.08, "b": 4.12, "c": 5.147}, "sites": [["Cu", "4e", 0.25, 0.25, 0], ["O", "4a", 0, 0, 0.25]], "relaxed_in": "MS2", "starting_structure": "a measured one from the Crystallography Open Database"}, "values": {"lowest_optical_vibration_at_Γ_in_cm⁻¹": 175, "highest_vibration_at_Γ_without_the_longitudinal_shift_in_cm⁻¹": 633}, "notes_on_the_results": {"notes": ["Optical vibrations at Γ in cm⁻¹, each with the element that has the largest share of its kinetic energy: 175 (95% Cu), 175 (95% Cu), 315 (100% Cu), 323 (100% O), 325 (100% O), 505 (75% O), 507 (75% O), 539 (80% O), 633 (100% O). In a polar crystal these are the transverse frequencies.", "Each element's frequency in cm⁻¹, if one of its atoms moved in every primitive cell, all in step, with the other atoms held, as a root mean square over sites and directions: Cu 240 and O 453. That leaves out the forces between an atom and its own copies, the nearest 2.9 Å away, so an atom that moved alone could be far faster. The root mean square of all the frequencies at Γ, with the three acoustic ones as zero, is 362 cm⁻¹."]}, "run_times": {"this_calculation": ["VASP, MS2 forces in one displaced cell for Γ phonons, 14 runs (8 atoms, 243 k-points, spin-polarised): 3.8 to 9.1 min each on 16 vCPUs, summing to 82 min."]}}